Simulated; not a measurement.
{"formula": "Ba2Ag4Sb3As", "space_group": "P-4m2", "property": "plasma frequency and Fermi velocity", "method": {"name": "r²SCAN+rVV10", "program": "The DFT code and BoltzTraP2 26.3.1", "known_error": "In our tests on 28 metals, its plasma frequencies missed the measured ones by 13% in the median and were mostly too high, most of all in the magnets Fe and FeSn, at 1.7 and 2.6 times the measured."}, "notes": ["BoltzTraP2 interpolated the bands from 1350 irreducible k-points. The sums over the Fermi surface are at 300 K, without spin–orbit coupling. The plasma frequency is Drude's, unscreened. All electrons are taken to have one mean free path λ, which isn't calculated. Correlations that make electrons heavier are left out."], "structure": {"cell": {"a": 4.792, "c": 11.281}, "sites": [["Ba", "2g", 0, 0.5, 0.2531], ["Ag", "1a", 0, 0, 0], ["Ag", "1b", 0.5, 0.5, 0], ["Ag", "2g", 0, 0.5, 0.6225], ["Sb", "1c", 0.5, 0.5, 0.5], ["Sb", "2g", 0, 0.5, 0.8652], ["As", "1d", 0, 0, 0.5]], "relaxed_in": "r²SCAN+rVV10", "starting_structure": "a calculated one from the Alexandria database"}, "values": {"plasma_frequency_eV": 3.93, "rms_fermi_velocity_1e5_m_per_s": 6.39, "resistivity_times_mean_free_path_1e-16_ohm_m2": 22.4, "lowest_plasma_frequency_eV": 1.93, "highest_plasma_frequency_eV": 4.61, "resistivity_times_mean_free_path_along_best_axis_1e-16_ohm_m2": 16.5, "resistivity_times_mean_free_path_along_worst_axis_1e-16_ohm_m2": 78.2}, "ground_state": {"method": "r²SCAN+rVV10", "program": "dft", "energy_above_hull_meV_per_atom": 23, "magnetic_order": "none"}, "notes_on_the_results": {"notes": ["The plasma frequency is 4.61 eV in the ab plane and 1.93 along c, with a root mean square of 3.93. On their own k-mesh, these sums have 0.37 states per eV and atom at the Fermi level.", "The resistivity times λ is 16.5 × 10⁻¹⁶ Ω m² in the ab plane and 78.2 along c, with a harmonic mean of 22.4."]}, "run_times": {"this_property": ["r²SCAN+rVV10 single point with band energies, 10 runs (10 atoms, 192 k-points): from 13 s (bands at 40 k-points) to 65 s (bands at 216 k-points) on 16 vCPUs, summing to 6.7 min.", "BoltzTraP2, band interpolation and Boltzmann transport, 5 runs (10 atoms, 6 bands): from 4 s (92 irreducible k-points) to 14 s (1,350 irreducible k-points) on 4 vCPUs, summing to 36 s.", "Together these used 1.8 vCPU-hours."]}}